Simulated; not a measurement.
{"formula": "YPS", "space_group": "Pnma", "property": "point defect", "of": {"defect": "interstitial H"}, "method": {"name": "DD-RSH-CAM supercell at one k-point, with the atoms held where r²SCAN left them after a search in PBEsol, and corrected for its size", "program": "VASP 6.6.1, with our DFT code for the band gap and the permittivities, and pydefect 0.10.1 for the correction", "known_error": "Hydrogen's levels were 0.13 eV from measured ones on average in eight semiconductors."}, "notes": ["Those differ slightly, which adds to the error of any difference between the runs, and can by itself fail a check.", "Charges from +1 to −1 were calculated, in a supercell of 96 atoms whose images lie 10.8 Å apart. There, at one mean-value k-point, away from Γ, VASP relaxed 15 defect structures with PBEsol, and then, with r²SCAN, the best at each charge that the defect held. A relaxation stops, often at its first step in the second functional, once it is predicted to gain under 4 meV more in the first or 8 meV in the second, and that gain is counted. One that runs out of steps may have up to 50 meV left. The size correction (after Kumagai and Oba) uses a static permittivity of 15.5 to 19.5 by axis, from our DFT code's perturbation theory with r²SCAN. That functional gives this crystal a direct gap of only 0.55 eV, so the permittivity is a rough one, from a coarse k-mesh that avoids the points of high symmetry.", "VASP then ran DD-RSH-CAM on four of the defect's structures and on the perfect cell, with the atoms held. Those are the states that were stable in r²SCAN or might become so, and the hybrid hasn't tested any other charge. The valence-band top is the perfect cell's highest level, moved by r²SCAN's step from its k-point to the true top, and the gap of 0.9 eV is DD-RSH-CAM's by our DFT code. DD-RSH-CAM's share of exact exchange falls from 100% at short range to 9% at long range, which is the inverse of the crystal's electronic permittivity, and is half way between at 0.4 Å.", "Only its likeliest places were calculated, so a lower one may have been missed. Only the nearest neighbours are listed, so longer bonds may be left out.", "A shallow level's depth isn't the hybrid's own, since the model takes its mass and permittivity from the study in r²SCAN."], "values": {"host_band_gap_eV": 0.87, "stable_charges": [1, 0], "transition_levels": [{"charges": "+1/0", "above_valence_band_eV": 0.85, "below_conduction_band_eV": 0.01, "kind": "shallow donor"}]}, "structure": {"cell": {"a": 5.378, "b": 5.335, "c": 16.744}, "sites": [["Y", "4c", 0.0124, 0.25, 0.147], ["Y", "4c", 0.4855, 0.25, 0.8619], ["P", "8d", 0.2043, 0.5386, 0.9972], ["S", "4c", 0.0089, 0.25, 0.3162], ["S", "4c", 0.4867, 0.25, 0.6888]], "relaxed_in": "r²SCAN", "starting_structure": "a calculated one from the Materials Project"}, "ground_state": {"method": "r²SCAN", "program": "our DFT code", "energy_above_hull_meV_per_atom": 0, "magnetic_order": "none"}, "notes_on_the_results": {"notes": ["As the Fermi level rises through the gap, the defect's charge goes from +1 to 0. (+1/0) is shallow: no deeper state of its electron was found, and a hydrogen-like model with a calculated band mass of 0.34 free-electron masses binds it by roughly 0.015 eV. No negative state was found to be stable in the gap (though the crossing (+1/−1) lies only 0.19 eV inside the conduction band).", "Counting from the valence-band top, the study from r²SCAN's energies, in HSE06's gap of 0.9 eV, has (+1/0) shallow, about 0.015 eV from the conduction-band bottom by a hydrogen-like model.", "At a charge of +1, it has 1 P at 1.45 Å.", "These further numbers aren't settled. Another state at a charge of 0 isn't counted, since a carrier has a wide orbital, which in so small a cell gains too much by exchange with itself. If it is counted, then by DD-RSH-CAM's own states, at +1, 0 and −1, (+1/0) lies 0.29 eV inside the conduction band. The energy of so spread an electron depends on the cell. At its one k-point, the perfect crystal's lowest empty level lies 0.64 eV above the conduction-band bottom, and the electron gains up to 0.14 eV by exchange with itself.", "The remaining notes are on the crystal's structure and ground state.", "At its size, the gap in r²SCAN is typically 20 to 40% too narrow, by our tests, and can be under half the real one."]}, "run_times": {"this_property": ["Our DFT code, r²SCAN DFPT permittivity and Born charges with their ground state (24 atoms, 100 k-points, 243-point k-mesh for the density and further k-points of its own for the field's response): 5.3 min on 16 vCPUs (AMD EPYC).", "Our DFT code, RPA@r²SCAN dielectric matrix at one q-point with its ground state (24 atoms, 2 k-points, 2,004 empty bands, 150 eV screening cutoff): 63 s on 16 vCPUs (AMD EPYC).", "Our DFT code, DD-RSH-CAM single point (24 atoms, 36 k-points): 2.5 min on 32 vCPUs (AMD EPYC).", "Our DFT code, DD-RSH-CAM's screened stand-in single point with band energies (24 atoms, 36 k-points, bands at 3 k-points): 3.7 min on 32 vCPUs (Intel Xeon).", "Our DFT code, r²SCAN single point (24 atoms, 18 k-points): 8 s on 4 vCPUs (AMD EPYC 9R45).", "Our DFT code, HSE06 single point with band energies (24 atoms, 36 k-points, bands at 3 k-points): 4.9 min on 32 vCPUs (Intel Xeon).", "Our DFT code, r²SCAN single point with band energies (24 atoms, 36 k-points, bands at 4 k-points): 21 s on 4 vCPUs (Intel Xeon).", "Our DFT code, r²SCAN DFPT permittivity and Born charges with their ground state (24 atoms, 18 k-points): 3.3 min on 16 vCPUs (Intel Xeon).", "Our DFT code, r²SCAN DFPT Γ-point phonons with their ground state (24 atoms, 18 k-points): 28 min on 16 vCPUs (Intel Xeon).", "pydefect, finite-size charge corrections, 25 runs: 2 to 6 s each on 4 vCPUs (AMD EPYC), summing to 71 s.", "Its runs, timed or not, include those on the perfect crystal, and the semilocal search for the defect's structures."]}}